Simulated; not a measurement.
{"series": "CCHCHCCHCO* → CHCCHCHC* + CO*, on the clean faces of conductors", "what_changes": "the face", "about": "These values are gathered from the members' own records, and the series may have further members that aren't given here. A pair of members is compared in the methods that have both. The methods disagree on it if two put it in opposite orders, each by more than any stated margin, and it's otherwise too close to tell if one is within that margin. Signs are counted likewise. A percentage is null where the mean size is within the margin. Agreement between methods doesn't show that they're right.", "quantities": [{"quantity": "the reaction's energy, in eV", "methods_and_checks": ["Plane-wave PAW DFT. rev-vdW-DF2 made the structures and vibrations, from starts that learned potentials proposed, and r²SCAN+rVV10, optB88-vdW and RPBE are single points on those structures. optB88-vdW is close kin to rev-vdW-DF2, so their agreement shows little, and RPBE has no dispersion, so it binds large fragments too weakly. A star marks what is adsorbed. Each fragment is alone in its cell on a clean face, where a film that grows is crowded and rough. Energies are electronic, with no zero-point energy unless they say so. Against 9 binding energies of H, O and small molecules on Ru, Rh and Ir, derived from measurements, the mean absolute error was 0.33 eV (29% of the mean size) in rev-vdW-DF2, 0.49 (43%) in r²SCAN+rVV10, 0.33 (29%) in optB88-vdW and 0.29 (25%) in RPBE. In rev-vdW-DF2, all of them were too strong. RPBE's error is mostly that of NH₃ and two alkanes, which it binds too weakly or not at all. In rev-vdW-DF2, 7 differences between them of over 0.2 eV (0.61 on average) were 25% off, and 100% had the right sign. So rev-vdW-DF2 missed our pass mark (0.2 eV and 25%, with differences under 50% off and 85% right in sign). Trends between faces are barely tested. No measured case had a halogen, a precursor or a large ligand, or was on Mo or a compound."], "members": [{"member": "Ir(111)", "rev-vdW-DF2": -0.92, "r²SCAN+rVV10": -0.96, "optB88-vdW": -1.05, "RPBE": -1.21}, {"member": "Rh(211)", "rev-vdW-DF2": -0.82, "r²SCAN+rVV10": -0.88, "optB88-vdW": -0.8, "RPBE": -1.1}], "agreement": {"margin": 0.05, "all methods but RPBE": {"on_each_member's_sign": {"agree": 2, "disagree": 0}, "on_each_pair's_order": {"agree": 1, "disagree": 0}}, "all methods": {"on_each_member's_sign": {"agree": 2, "disagree": 0}, "on_each_pair's_order": {"agree": 1, "disagree": 0}}, "r²SCAN+rVV10 against rev-vdW-DF2": {"on_each_member's_sign": {"agree": 2, "disagree": 0}, "on_each_pair's_order": {"agree": 1, "disagree": 0}, "mean_difference": -0.05, "mean_absolute_difference_as_percent_of_the_mean_size": 5.7, "mean_absolute_difference_in_changes_between_members_as_percent_of_their_mean_size": 20.0}, "optB88-vdW against rev-vdW-DF2": {"on_each_member's_sign": {"agree": 2, "disagree": 0}, "on_each_pair's_order": {"agree": 1, "disagree": 0}, "mean_difference": -0.055, "mean_absolute_difference_as_percent_of_the_mean_size": 8.6, "mean_absolute_difference_in_changes_between_members_as_percent_of_their_mean_size": 150.0}, "RPBE against rev-vdW-DF2": {"on_each_member's_sign": {"agree": 2, "disagree": 0}, "on_each_pair's_order": {"agree": 1, "disagree": 0}, "mean_difference": -0.285, "mean_absolute_difference_as_percent_of_the_mean_size": 32.8, "mean_absolute_difference_in_changes_between_members_as_percent_of_their_mean_size": 10.0}}}, {"quantity": "the barrier, as the rise from the reactants to the highest of them, the top and the products, in eV", "methods_and_checks": ["Plane-wave PAW DFT. rev-vdW-DF2 made the structures and vibrations, from starts that learned potentials proposed, and r²SCAN+rVV10, optB88-vdW and RPBE are single points on those structures. optB88-vdW is close kin to rev-vdW-DF2, so their agreement shows little, and RPBE has no dispersion, so it binds large fragments too weakly. A star marks what is adsorbed. Each fragment is alone in its cell on a clean face, where a film that grows is crowded and rough. Energies are electronic, with no zero-point energy unless they say so. Against 15 barriers of small molecules on Ru, Rh, Ir and NiAl, derived from measurements (three are those of functionals that match molecular beams, one of them RPBE), the mean absolute error was 0.41 eV (46% of the mean size) in rev-vdW-DF2, 0.50 (55%) in r²SCAN+rVV10, 0.35 (39%) in optB88-vdW and 0.16 (18%) in RPBE. On average rev-vdW-DF2 put the 7 from the gas 0.56 eV (77%) too low, the 5 splittings on the surface 0.29 eV (31%) too low and the 3 recombinations 0.28 eV (22%) too high. In rev-vdW-DF2, 29 differences between them of over 0.2 eV (0.87 on average) were 58% off, and 86% had the right sign. So rev-vdW-DF2 missed our pass mark (0.2 eV and 25%, with differences under 50% off and 85% right in sign). RPBE met it. Trends between faces are barely tested. No measured case had a halogen, a precursor or a large ligand, or was on Mo or a silicide."], "members": [{"member": "Ir(111)", "rev-vdW-DF2": 0.47, "r²SCAN+rVV10": 0.56, "optB88-vdW": 0.32, "RPBE": 0.28}, {"member": "Rh(211)", "rev-vdW-DF2": 0.57, "r²SCAN+rVV10": 0.63, "optB88-vdW": 0.64, "RPBE": 0.46}], "agreement": {"margin": 0.05, "all methods but RPBE": {"on_each_member's_sign": {"agree": 2, "disagree": 0}, "on_each_pair's_order": {"agree": 1, "disagree": 0}}, "all methods": {"on_each_member's_sign": {"agree": 2, "disagree": 0}, "on_each_pair's_order": {"agree": 1, "disagree": 0}}, "r²SCAN+rVV10 against rev-vdW-DF2": {"on_each_member's_sign": {"agree": 2, "disagree": 0}, "on_each_pair's_order": {"agree": 1, "disagree": 0}, "mean_difference": 0.075, "mean_absolute_difference_as_percent_of_the_mean_size": 14.4, "mean_absolute_difference_in_changes_between_members_as_percent_of_their_mean_size": 30.0}, "optB88-vdW against rev-vdW-DF2": {"on_each_member's_sign": {"agree": 2, "disagree": 0}, "on_each_pair's_order": {"agree": 1, "disagree": 0}, "mean_difference": -0.04, "mean_absolute_difference_as_percent_of_the_mean_size": 21.2, "mean_absolute_difference_in_changes_between_members_as_percent_of_their_mean_size": 220.0}, "RPBE against rev-vdW-DF2": {"on_each_member's_sign": {"agree": 2, "disagree": 0}, "on_each_pair's_order": {"agree": 1, "disagree": 0}, "mean_difference": -0.15, "mean_absolute_difference_as_percent_of_the_mean_size": 28.8, "mean_absolute_difference_in_changes_between_members_as_percent_of_their_mean_size": 80.0}}}]}